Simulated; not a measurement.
{"formula": "GaBO3", "space_group": "R-3c", "property": "an insulator's quasiparticle gap, as photoemission measures it", "method": {"name": "G₀W₀, starting from the crystal as relaxed in r²SCAN", "program": "dft", "settings": {"start": "PBE"}, "as_run": ["G₀W₀ from PBE, by the DFT code, on the structure that r²SCAN relaxed in the DFT code, with the screening's full dependence on frequency and without spin–orbit coupling or phonons."], "by_quantity": ["band gap, least direct gap: G₀W₀ from PBE"], "in_general": "One step of many-body perturbation theory corrects a starting functional's band edges for screened exchange and correlation. Excitons, phonons and spin–orbit coupling, which usually lower absorption edges, are left out. Started from r²SCAN it averaged 0.1 eV above 24 simple solids' measured gaps, and started from HSE06 0.3, scattering by 0.2. From r²SCAN, shallow filled d levels left gaps too narrow, by 1.4 eV in CuCl and 0.5 in ZnO, probably partly because our basis is incomplete. The DFT code calculates the quasiparticle levels. Our own scripts extrapolate them in plane waves and k-points, interpolate the corrections onto the crystal's denser bands, and for heavy atoms may estimate spin–orbit coupling from its effect in r²SCAN.", "caveats": ["One step of GW depends on its start. From PBE it usually leaves gaps too narrow, most with shallow filled d levels, or where it more than doubles PBE's gap."]}, "notes": ["G₀W₀ from PBE, by the DFT code, on the structure that r²SCAN relaxed in the DFT code, with the screening's full dependence on frequency and without spin–orbit coupling or phonons."], "structure": {"cell": {"a": 4.572, "c": 14.198}, "sites": [["Ga", "6b", 0, 0, 0], ["B", "6a", 0, 0, 0.25], ["O", "18e", 0.301, 0, 0.25]], "relaxed_in": "r²SCAN", "starting_structure": "a measured one from the Crystallography Open Database"}, "values": {"band_gap_by_G₀W₀_from_PBE_in_eV": 6.83, "least_direct_gap_by_G₀W₀_from_PBE_in_eV": 6.83, "excess_of_the_least_direct_gap_over_the_band_gap_by_G₀W₀_from_PBE_in_eV": 0}, "notes_on_the_results": {"notes": ["Band gap by G₀W₀: 6.83 eV, direct, at Γ. Other k-points, in another valley or along a flat band, lie so near an edge in energy that whether the gap is direct is too close to tell. Taken at face value, the valence band is 0.02 eV lower at a point near k = (0.13, 0, 0.33) than at Γ. Here k is in the reciprocal axes of the conventional cell.", "In PBE, G₀W₀'s two edge states lie 4.29 eV apart. With bare exact exchange in place of PBE's exchange and correlation they would lie 15.3 eV apart, so screening takes back 8.5 eV. The quasiparticles' weights Z are 0.79 at the top and 0.84 at the bottom.", "Convergence: 64 k-points, with the screening and the empty bands cut off at 100 eV, give an unconverged 6.50 eV. Extrapolating the mesh, from 32 and 64 points, changes that by −0.01 eV. Extrapolating the basis, by runs with harder PAW files and cutoffs of up to 400 eV on a coarser mesh, and by a remainder that is fitted to higher cutoffs in small cells, changes it by +0.33 eV. The numerical error is about ±0.06 eV, mostly from the basis.", "Spin–orbit coupling changes r²SCAN's gap by under 0.02 eV."], "on_the_method": {"caveats": ["The numerical error is about ±0.06 eV, mostly from the basis."], "uncertainty_of_the_calculation": {"band gap": "0.06 eV"}}}, "run_times": {"this_calculation": ["G₀W₀@PBE quasiparticle energies with their ground state, 5 runs (10 atoms): from 11 s (2×2×2 k-mesh, 229 bands, 100 eV screening cutoff) to 3.8 min (2×2×2 k-mesh, 858 bands, 260 eV screening cutoff) on 4 vCPUs (Intel Xeon), summing to 8.8 min.", "G₀W₀@PBE quasiparticle energies with their ground state (10 atoms, 2×2×2 k-mesh, 1,599 bands, 400 eV screening cutoff): 6.0 min on 16 vCPUs (Intel Xeon).", "r²SCAN single point with band energies (10 atoms, 100 k-points, bands at 9 k-points): 5 s on 4 vCPUs (Intel Xeon).", "r²SCAN+SOC single point with band energies (10 atoms, 100 k-points, with a search for the band edges over many further k-points): 8 s on 16 vCPUs (Intel Xeon).", "Together these used 2.2 vCPU-hours."]}}